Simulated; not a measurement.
{"formula": "SrMgF4", "space_group": "Cmc2_1", "property": "point defect", "of": {"defect": "interstitial H"}, "method": {"name": "DD-RSH-CAM supercell at one k-point, with the atoms held where r²SCAN left them after a search in PBEsol, and corrected for its size", "program": "VASP 6.6.1, with our DFT code for the band gap and the permittivities, and pydefect 0.10.1 for the correction", "known_error": "Hydrogen's levels were 0.13 eV from measured ones on average in eight semiconductors, though in wide gaps it came out deep where a shallow state is also seen."}, "notes": ["Charges from +1 to −1 were calculated, in a supercell of 72 atoms whose images lie 10.9 Å apart. There, at one mean-value k-point, away from Γ, VASP relaxed eleven defect structures with PBEsol, and then, with r²SCAN, the best at each charge that the defect held. A relaxation stops, often at its first step in the second functional, once it is predicted to gain under 4 meV more in the first or 8 meV in the second, and that gain is counted. One that runs out of steps may have up to 50 meV left. The size correction (after Kumagai and Oba) uses a static permittivity of 6.8 to 16.4 by axis.", "Only its likeliest places were calculated, so a lower one may have been missed. Only the nearest neighbours are listed, so longer bonds may be left out.", "In our tests on seven alkali halides, DD-RSH-CAM's gap was within 0.45 eV of the measured one in five, and 0.8 and 1.3 eV too wide in the two fluorides. So this gap may be too wide, and levels may lie nearer one edge or both than is given.", "The remaining notes are on the crystal's structure and ground state.", "The gap of a halide in r²SCAN is typically 25 to 35% too narrow, by our tests."], "caution": "Some of these results are doubtful; see the notes after them.", "values": {"host_band_gap_eV": 13.37, "stable_charges": [1, -1], "transition_levels": [{"charges": "+1/-1", "above_valence_band_eV": 9.4, "below_conduction_band_eV": 3.97}]}, "structure": {"cell": {"a": 3.942, "b": 14.403, "c": 5.61}, "sites": [["Sr", "4a", 0, 0.1578, 0], ["Mg", "4a", 0, 0.4156, 0.0532], ["F", "4a", 0, 0.0844, 0.5743], ["F", "4a", 0, 0.2984, 0.2457], ["F", "4a", 0, 0.3384, 0.7684], ["F", "4a", 0, 0.4659, 0.3888]], "relaxed_in": "r²SCAN", "starting_structure": "a measured one from the Crystallography Open Database"}, "ground_state": {"method": "r²SCAN", "program": "our DFT code", "energy_above_hull_meV_per_atom": 18, "magnetic_order": "none"}, "notes_on_the_results": {"notes": ["VASP then ran DD-RSH-CAM on three of the defect's structures and on the perfect cell, with the atoms held. Those are the states that were stable in r²SCAN or might become so, and the hybrid hasn't tested any other charge. The valence-band top is the perfect cell's highest level, moved by r²SCAN's step from its k-point to the true top, and the gap of 13.4 eV is DD-RSH-CAM's by our DFT code. DD-RSH-CAM's share of exact exchange falls from 100% at short range to 48% at long range, which is the inverse of the crystal's electronic permittivity, and is half way between at 0.3 Å.", "As the Fermi level rises through the gap, the defect's charge goes from +1 to −1. (+1/−1) lies 9.40 eV above the valence-band top and 3.97 eV below the conduction-band bottom. It takes more than one electron at once (negative U), and there the charge 0 lies 0.58 eV higher.", "Counting from the valence-band top, the study from r²SCAN's energies, in HSE06's gap of 9.1 eV, has (+1/−1) at 6.30 eV. That puts (+1/−1) 2.83 eV below HSE06's conduction-band bottom.", "At a charge of +1, it has 2 F at 1.11 to 1.16 Å. At a charge of −1, it has 2 Mg at 2.04 to 2.53 Å, 2 F at 2.34 Å and 2 Sr at 2.35 to 2.86 Å.", "At a charge of +1, DD-RSH-CAM leaves a force of 1.0 eV/Å, net of any in the perfect cell, on an atom, so that state might gain up to some tenths of an eV by relaxing.", "Another form of this crystal is 2 meV per atom lower, so this one may be unstable to a distortion that this supercell can't hold."]}, "run_times": {"this_property": ["Our DFT code, r²SCAN DFPT permittivity and Born charges with their ground state (12 atoms, 60 k-points, further k-points of its own for the field's response): 14 s on 4 vCPUs (AMD EPYC 9R14).", "Our DFT code, RPA@r²SCAN dielectric matrix at one q-point with its ground state (12 atoms, 6 k-points, 664 empty bands, 150 eV screening cutoff): 21 s on 16 vCPUs (AMD EPYC).", "Our DFT code, DD-RSH-CAM single point (12 atoms, 36 k-points): 23 s on 16 vCPUs (AMD EPYC).", "Our DFT code, DD-RSH-CAM's screened stand-in single point with band energies (12 atoms, 36 k-points, bands at 3 k-points): 32 s on 16 vCPUs (AMD EPYC).", "Our DFT code, r²SCAN single point (12 atoms, 60 k-points): 10 s on 4 vCPUs (AMD EPYC).", "Our DFT code, HSE06 single point with band energies (12 atoms, 36 k-points, bands at 3 k-points): 34 s on 16 vCPUs (AMD EPYC).", "Our DFT code, r²SCAN single point with band energies (12 atoms, 144 k-points, bands at 4 k-points): 12 s on 4 vCPUs (AMD EPYC).", "Our DFT code, r²SCAN DFPT Γ-point phonons, permittivity and Born charges with their ground state (12 atoms, 60 k-points, further k-points of its own for the field's response): 22 s on 16 vCPUs (AMD EPYC).", "pydefect, finite-size charge corrections, 13 runs: 2 to 3 s each on 4 vCPUs, summing to 30 s.", "Its runs, timed or not, include those on the perfect crystal, and the semilocal search for the defect's structures."]}}